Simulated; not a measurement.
{"formula": "Pd2ZrGa", "space_group": "Fm-3m", "property": "relaxed structure and ground state", "method": {"name": "BLYP", "program": "dft", "in_general": "The crystal is relaxed with density functional theory in a plane-wave PAW code, using BLYP, a GGA functional, with spin. DFT starts from a learned potential's guess (PET-MAD or PET-OMat) where that lies near the starting structure, and from the starting structure too where the guess goes far. A few collinear magnetic orders are tried wherever a moment survives, and the relaxation keeps the starting symmetry unless such an order lowers it. All this is at 0 K, for perfectly ordered crystals, without zero-point energy, spin–orbit coupling, a Hubbard U or long-range dispersion forces."}, "structure": {"cell": {"a": 6.569}, "sites": [["Pd", "8c", 0.25, 0.25, 0.25], ["Zr", "4a", 0, 0, 0], ["Ga", "4b", 0.5, 0.5, 0.5]], "relaxed_in": "BLYP", "starting_structure": "a calculated one from the Materials Cloud three-dimensional crystals database, as copied in the data set Massive Atomic Diversity", "before_relaxation": {"space_group": "Fm-3m", "cell": {"a": 6.366}, "sites": [["Pd", "8c", 0.25, 0.25, 0.25], ["Zr", "4a", 0, 0, 0], ["Ga", "4b", 0.5, 0.5, 0.5]]}}, "values": {"volume_Å3_per_atom": 17.72, "density_g_per_cm3": 8.76, "formation_energy_eV_per_atom": -0.665, "band_gap_eV": 0.0, "magnetic_order": "none"}, "notes_on_the_results": {"notes": ["Relaxed Pd₂ZrGa: space group Fm-3m, 4 atoms in the primitive cell, 17.72 Å³ per atom, 8.76 g/cm³", "Neighbours: Pd has 4 Zr at 2.84 Å, 4 Ga at 2.84 Å and 6 Pd at 3.28 Å. Zr has 8 Pd at 2.84 Å and 6 Ga at 3.28 Å. Ga has 8 Pd at 2.84 Å and 6 Zr at 3.28 Å.", "Formation energy: −0.665 eV per atom, from fcc Pd (space group Fm-3m, ferromagnetic in BLYP, unlike the real metal), hcp Zr (space group P6_3/mmc) and α-Ga (space group Cmce).", "Magnetism: no moments. No lower state came from starting with parallel or opposed spins.", "Band gap (BLYP): none, so it is a metal. The density of states at the Fermi level, averaged over about 0.1 eV, is 0.75 per eV per atom."]}, "run_times": {"this_calculation": ["BLYP single point, 8 runs: from 2 s (4 atoms, 432 k-points, light settings) to 5 s (8 atoms, 256 k-points, spin-polarised, light settings) on 4 vCPUs (AMD EPYC), summing to 26 s.", "BLYP relaxation, 2 runs (4 atoms): 5 s (14×14×14 k-mesh, 3 steps) and 6 s (8×8×8 k-mesh, 5 steps) on 4 vCPUs (AMD EPYC).", "BLYP single point with band energies (4 atoms, 9×9×9 k-mesh, bands at 108 k-points): 4 s on 4 vCPUs (AMD EPYC).", "Together these used 2.7 vCPU-minutes."]}}